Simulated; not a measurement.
{"formula": "Sr4Nb3O10", "space_group": "I4/mmm", "property": "magnetic ground state among collinear orders", "method": {"name": "r²SCAN", "program": "dft", "known_error": "On oxides and halides that come out as metals without a U in our tests, it told rightly whether a magnet has a net moment or is an antiferromagnet in 25 of 44, and gave moments to 32 of 38 that have no magnetic order. Its competing phases and elements may have used one too. Put on one zero, their energies agreed within 0.13 meV per atom in nine of ten, but about one magnetic run in fifty ended in another state."}, "caution": "Some of these results are doubtful; see the notes after them.", "values": {"magnetic_order": "none", "kind_of_order_is_decided_in_this_method": true, "net_moment_μB_per_formula_unit": 0.0, "list_of_orders": [{"order": "parallel spins", "energy_meV_per_magnetic_atom": -9.6}, {"order": "no moments", "energy_meV_per_magnetic_atom": 0}]}, "structure": {"cell": {"a": 4.039, "c": 28.663}, "sites": [["Sr", "4e", 0, 0, 0.2967], ["Sr", "4e", 0, 0, 0.4312], ["Nb", "2a", 0, 0, 0], ["Nb", "4e", 0, 0, 0.1409], ["O", "4c", 0, 0.5, 0], ["O", "4e", 0, 0, 0.0709], ["O", "4e", 0, 0, 0.2121], ["O", "8g", 0, 0.5, 0.1404]], "relaxed_in": "r²SCAN", "starting_structure": "a calculated one from the Alexandria database"}, "ground_state": {"method": "r²SCAN", "program": "dft", "energy_above_hull_meV_per_atom": 11}, "notes_on_the_results": {"notes": ["By their coarse meshes of k-points, the list's energies can be several meV off.", "This is the lowest state found from seven collinear starts. The list's distances and energies, per magnetic atom, are from rougher runs with fewer k-points, on the structure relaxed from parallel spins. With the two compared states relaxed and with the full k-points, the lowest of them loses its moments. The atoms that count as magnetic here are 2/3 of the Nb."]}}